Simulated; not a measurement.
{"formula": "Li2BaS2", "space_group": "I4/mmm", "property": "effective masses", "method": {"name": "r²SCAN without spin–orbit coupling or phonons, as the bare bands' conductivity masses, averaged over each edge's carriers at 300 K", "program": "The DFT code and BoltzTraP2 26.3.1", "known_error": "In our tests against HSE06 with spin–orbit coupling, r²SCAN's mean masses were 8% off for the electrons of 12 semiconductors and 13% off for the holes of nine, which were mostly too light."}, "notes": ["A carrier's mass is the harmonic mean over directions.", "The distance to the next band is the least at one k-point, among the states within 0.1 eV of the edge.", "The remaining notes are on the crystal's structure and ground state.", "The gap in r²SCAN is typically 20 to 30% too narrow, by our tests."], "structure": {"cell": {"a": 3.968, "c": 12.915}, "sites": [["Li", "4d", 0, 0.5, 0.25], ["Ba", "2a", 0, 0, 0], ["S", "4e", 0, 0, 0.3599]], "relaxed_in": "r²SCAN", "starting_structure": "a calculated one from the Alexandria database"}, "values": {"electron_mass_mₑ": 0.6, "electron_masses_by_direction_mₑ": {"in the ab plane": 0.4, "along c": 31}, "electron_density_of_states_mass_mₑ": 1.2, "effective_density_of_conduction_states_at_300_K_per_cm3": 3.5e+19, "conduction_bottom_at": "Γ", "distance_to_the_next_conduction_band_eV": 0.57, "hole_mass_mₑ": 1.0, "hole_masses_by_direction_mₑ": {"in the ab plane": 2.4, "along c": 0.49}, "hole_density_of_states_mass_mₑ": 1.3, "effective_density_of_valence_states_at_300_K_per_cm3": 3.6e+19, "valence_top_at": "Γ", "distance_to_the_next_valence_band_eV": 0.22}, "ground_state": {"method": "r²SCAN", "program": "dft", "energy_above_hull_meV_per_atom": 26, "magnetic_order": "none"}, "run_times": {"this_property": ["r²SCAN single point with band energies, 6 runs (5 atoms, 100 k-points): from 7 s (bands at 106 k-points) to 12 s (bands at 320 k-points) on 4 vCPUs (Intel Xeon), summing to 57 s.", "BoltzTraP2, band interpolation and Boltzmann transport (5 atoms, 4 bands, 554 irreducible k-points): 22 s on 4 vCPUs (Intel Xeon).", "Together these used 5.3 vCPU-minutes."]}}